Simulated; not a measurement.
{"subject": "A step of wet etching: the Ge–N bond of Ge(OH)₃–NH₂, attacked in water by HF₂⁻, with 3 further water molecules", "context": "The cluster is a free molecule that stands for one site of the oxidised surface of a nitride of Ge, with no lattice to hold it. The etchant is met in buffered and dilute HF. Clusters and etchants are crossed systematically, so this needn't be a workable etch, and one step's rate isn't a film's etch rate.", "cluster_smiles": "[OH][Ge:1]([OH])([OH])[NH2:2]", "etchant_smiles": "[F-:3].F", "numbered_atoms": "1 is the centre, 2 leaves it, and 3 or an atom like it attacks. Protons on N, O, S and halogens are free to move, so the names are of the starting forms.", "total_charge": -1, "method": {"search": "A learned potential (OrbMol-v2), with a correction for the solvent that we fitted to DFT, searched at random for the complexes, intermediates and saddles, with protons passing directly or by way of the other molecules. It kept only paths on which the named etchant breaks the named bond, though a water may bind the centre too, and which leave the cluster's other bonds whole. So an attack by another of the molecules, on another bond or on a capping group may be faster. Most of that search ran on a quicker network that we taught to copy the potential, which then refined the lowest. All structures are closed shells, so no path by way of radicals, or of the solid's own electrons and holes, was searched.", "structures_and_vibrations": "B3LYP-D4 in PySCF, in a C-PCM continuum of water with SMD's radii (but at least 2 Å for metals), then converged the lowest candidates, followed each saddle downhill to both its ends by relaxations in short steps, and gave the vibrations, by differences of its forces. Its basis is def2-SVP on H to F, and def2-TZVP on heavier atoms without the main groups' f functions, with diffuse functions on N, chalcogens and halogens. Every structure, vibration and energy here is from DFT or beyond. ", "energies": "Final energies are single points by PySCF, in the def2-TZVPD basis with density fitting, in SMD's continuum of water at 25 °C, with SMD18's radii for Br and I and at least 2 Å for each metal. Elements past Kr have def2's scalar-relativistic core potentials, and there is no other relativity, no spin–orbit coupling and no counterpoise correction. The second continuum is C-PCM, with 1.2 times the van der Waals radii (1.32 Å for H, and at least 2.4 Å for metals) and no surface tensions. The values in a vacuum are on the same structures. There most ions with two or more negative charges don't bind their last electrons, which only the basis holds in. CCSD(T) is a composite estimate of its basis limit in a vacuum, with ωB97M-V's solvation energy added: Hartree–Fock in quadruple zeta, MP2's correlation extrapolated from triple and quadruple zeta (both by PySCF), and Psi4's DLPNO-CCSD(T) less its local MP2 in triple zeta, with its normal cut-offs, but for a tight one on pairs and looser ones on triples. The bases are jun-cc-pV(n+d)Z for H, B to F and Al to Cl, cc-pwCVnZ for the d block, and aug-cc-pwCVnZ less its highest diffuse shell for the heavier p block, with core potentials from Cu on. The d block's outer cores and the heavier p block's d shells are correlated, and other cores are frozen. On 14 small reactions of ours, the local approximation was 0.014 eV (0.6% of their mean size) from canonical CCSD(T) on average, and at most 0.04 eV (3%), and bound every complex a little too weakly.", "charges_and_bond_orders": "Charges, Wiberg's bond orders (both in intrinsic atomic orbitals) and frontier levels are ωB97M-V's in SMD. Atoms are numbered by their lines in that point's own structure, and angles are in degrees.", "free_energies": "A free energy adds to each method's energy the zero-point and thermal terms of a rigid rotor and harmonic oscillator, with Grimme's free-rotor entropy for soft modes, at 1 mol/L. Each state is the lowest arrangement that was found for it, with no symmetry number or entropy of conformers, so values are for one bond. Changes of conformer and of hydrogen bonds, the moves of protons away from an intermediate's centre or within the reactants' and products' complexes, and a metal's uptake of water are all taken to be fast.", "barriers_and_rates": "The barrier is the largest rise in free energy along the path, from the separate reactants, their complex, or any intermediate that is reached before that rise's top. B3LYP-D4, with estimated thermal terms, judges which minima off the path are so reached. But where such a minimum seemed deep enough to raise the barrier, and its way in lay within about 30 kJ/mol of that top, ωB97M-V at 25 °C settles it for all methods. Every method's barrier is along the path that is lowest by ωB97M-V, which needn't be its own lowest. Rates are Eyring's, with no tunnelling or recrossing. The continuum is that of pure water at 25 °C at every temperature, which is a rough stand-in for a hot or concentrated bath, and its own entropy is counted in the energy. Bringing molecules together costs a gas's entropy here, so a barrier from the separate reactants probably grows too fast with temperature, by roughly 15 kJ/mol in 100 K, and these rates give no reliable activation energy."}, "known_errors": "These calculations missed their check against measurements, in every method. On 31 measured rates of molecules in water, ωB97M-V's barriers are 13 kJ/mol (17%) off on average, which is over a hundredfold in rate. It orders 49 of 53 clearly different pairs of molecules' rates rightly, but its differences are about as far off as the measured ones are large. Against 19 etch rates of Si, Ge and their compounds, each taken as one site's barrier, it's 27 kJ/mol (30%) off, and orders only 16 of 21 clear pairs rightly, so it doesn't predict selectivities. Its 22 activation energies are 30 kJ/mol (51%) too low on average. No molecule tested an oxidation, fluoride's attack on Si, or any bond of Si or Ge but Si–O, and nothing tested HfO₂, ZrO₂, a low-k film or any III–V compound but AlN. In our own tests, three new searches in place of the one, with an earlier and less thorough way of following them up, moved 102 barriers by 4 kJ/mol (6%) on average, 13 of them by over 10, and by at most 26. Converging and vibrating the structures again in a triple-zeta basis on every atom moved 21 smaller cases' barriers by 1.2 kJ/mol (1.4%) on average, and by at most 4. The forces leave out the grid's response. Adding it, on a finer grid, moved 34 structures' free energies by 0.3 kJ/mol on average (0.4% of a typical barrier), and by at most 3.", "separate_reactants": {"about": "The zero of every level is the cluster alone at 1 mol/L, and the etchant together with its waters at 1 mol/L, each in the continuum. The etchant's waters are arranged as in a further search, for forms with fewer hydrogen bonds, whose softer vibrations lower the free energy. ", "cluster": {"centre": "Ge2", "centre's_charge": 1.74, "centre's_neighbours": [{"atoms": "Ge2–N1", "group": "NH₂, which leaves", "length_ang": 1.811, "bond_order": 0.89, "charge": -0.99, "hydrogen_bonds_accepted": 0}, {"atoms": "Ge2–O3", "group": "OH", "length_ang": 1.789, "bond_order": 0.74, "charge": -0.89, "hydrogen_bonds_accepted": 0, "angle_from_the_leaving_atom": 114}, {"atoms": "Ge2–O4", "group": "OH", "length_ang": 1.787, "bond_order": 0.76, "charge": -0.88, "hydrogen_bonds_accepted": 0, "angle_from_the_leaving_atom": 105}, {"atoms": "Ge2–O5", "group": "OH", "length_ang": 1.788, "bond_order": 0.75, "charge": -0.88, "hydrogen_bonds_accepted": 0, "angle_from_the_leaving_atom": 112}], "highest_filled_eV": -10.441, "lowest_empty_eV": 0.581}, "etchant_with_its_waters": {"molecules": "HF₂⁻ + 3 H₂O", "highest_filled_eV": -11.33, "imaginary_modes_counted_as_real_per_cm": ["52i"]}}, "mechanism": "associative: the centre takes a new group, and the bond breaks afterwards", "lowest_path_found": [{"point": "the reactants' complex", "molecules": "GeH₆NO₃⁺ + 2 F⁻ + 3 H₂O", "free_energy_at_25_C_kJ_per_mol": {"ωB97M-V": 25.6, "PBE0-D3(BJ)": 14.1, "r²SCAN-D4": 4.3, "LC-ωPBE-D3(BJ)": 25.8, "ωB97M-V in C-PCM": 25.3}, "energy_without_thermal_terms_by_ωB97M-V_kJ_per_mol": -67.3, "centre": "Ge2", "centre's_charge": 1.77, "centre's_neighbours": [{"atoms": "Ge2–N5", "group": "NH₃, which leaves", "length_ang": 1.924, "bond_order": 0.6, "charge": -0.79, "hydrogen_bonds_accepted": 0}, {"atoms": "Ge2–O1", "group": "OH", "length_ang": 1.752, "bond_order": 0.84, "charge": -0.91, "hydrogen_bonds_accepted": 0, "angle_from_the_leaving_atom": 108}, {"atoms": "Ge2–O3", "group": "OH", "length_ang": 1.76, "bond_order": 0.82, "charge": -0.89, "hydrogen_bonds_accepted": 0, "angle_from_the_leaving_atom": 107}, {"atoms": "Ge2–O4", "group": "OH", "length_ang": 1.768, "bond_order": 0.81, "charge": -0.86, "hydrogen_bonds_accepted": 0, "angle_from_the_leaving_atom": 108}]}, {"point": "saddle 1", "what": "Between the two ends of its descents, Ge2–F7 forms.", "unstable_mode_per_cm": "103i", "that_mode_mostly_changes": ["Ge2–F7"], "free_energy_at_25_C_kJ_per_mol": {"ωB97M-V": 36.9, "PBE0-D3(BJ)": 32.5, "r²SCAN-D4": 16.0, "LC-ωPBE-D3(BJ)": 40.6, "ωB97M-V in C-PCM": 39.1}, "energy_without_thermal_terms_by_ωB97M-V_kJ_per_mol": -56.5, "centre": "Ge2", "centre's_charge": 1.74, "centre's_neighbours": [{"atoms": "Ge2–N5", "group": "NH₃, which leaves", "length_ang": 1.963, "bond_order": 0.55, "charge": -0.75, "hydrogen_bonds_accepted": 0}, {"atoms": "Ge2–O1", "group": "OH", "length_ang": 1.757, "bond_order": 0.83, "charge": -0.89, "hydrogen_bonds_accepted": 0, "angle_from_the_leaving_atom": 101}, {"atoms": "Ge2–O3", "group": "OH", "length_ang": 1.75, "bond_order": 0.85, "charge": -0.9, "hydrogen_bonds_accepted": 0, "angle_from_the_leaving_atom": 101}, {"atoms": "Ge2–O4", "group": "OH", "length_ang": 1.77, "bond_order": 0.8, "charge": -0.89, "hydrogen_bonds_accepted": 0, "angle_from_the_leaving_atom": 96}, {"atoms": "Ge2–F7", "group": "F", "length_ang": 2.716, "bond_order": 0.09, "charge": -0.7, "hydrogen_bonds_accepted": 3, "angle_from_the_leaving_atom": 162}]}, {"point": "intermediate 1", "what": "an adduct", "molecules": "GeH₆NO₃F + F⁻ + 3 H₂O", "free_energy_at_25_C_kJ_per_mol": {"ωB97M-V": -16.5, "PBE0-D3(BJ)": -13.5, "r²SCAN-D4": -32.6, "LC-ωPBE-D3(BJ)": -9.0, "ωB97M-V in C-PCM": -19.3}, "energy_without_thermal_terms_by_ωB97M-V_kJ_per_mol": -111.9, "centre": "Ge2", "centre's_charge": 1.74, "centre's_neighbours": [{"atoms": "Ge2–N5", "group": "NH₃, which leaves", "length_ang": 2.047, "bond_order": 0.46, "charge": -0.75, "hydrogen_bonds_accepted": 0}, {"atoms": "Ge2–O1", "group": "OH", "length_ang": 1.798, "bond_order": 0.73, "charge": -0.88, "hydrogen_bonds_accepted": 1, "angle_from_the_leaving_atom": 88}, {"atoms": "Ge2–O3", "group": "OH", "length_ang": 1.801, "bond_order": 0.73, "charge": -0.89, "hydrogen_bonds_accepted": 0, "angle_from_the_leaving_atom": 86}, {"atoms": "Ge2–O4", "group": "OH", "length_ang": 1.784, "bond_order": 0.76, "charge": -0.91, "hydrogen_bonds_accepted": 0, "angle_from_the_leaving_atom": 89}, {"atoms": "Ge2–F6", "group": "F", "length_ang": 1.881, "bond_order": 0.47, "charge": -0.63, "hydrogen_bonds_accepted": 1, "angle_from_the_leaving_atom": 177}]}, {"point": "saddle 2", "what": "Between the two ends of its descents, Ge2–N5 breaks.", "unstable_mode_per_cm": "144i", "that_mode_mostly_changes": ["Ge2–N5"], "free_energy_at_25_C_kJ_per_mol": {"ωB97M-V": 16.9, "PBE0-D3(BJ)": 17.3, "r²SCAN-D4": 3.9, "LC-ωPBE-D3(BJ)": 26.2, "ωB97M-V in C-PCM": 6.6}, "energy_without_thermal_terms_by_ωB97M-V_kJ_per_mol": -66.0, "centre": "Ge2", "centre's_charge": 1.8, "centre's_neighbours": [{"atoms": "Ge2–N5", "group": "NH₃, which leaves", "length_ang": 2.918, "bond_order": 0.08, "charge": -0.85, "hydrogen_bonds_accepted": 1}, {"atoms": "Ge2–O1", "group": "OH", "length_ang": 1.772, "bond_order": 0.78, "charge": -0.87, "hydrogen_bonds_accepted": 0, "angle_from_the_leaving_atom": 72}, {"atoms": "Ge2–O3", "group": "OH", "length_ang": 1.753, "bond_order": 0.83, "charge": -0.9, "hydrogen_bonds_accepted": 0, "angle_from_the_leaving_atom": 82}, {"atoms": "Ge2–O4", "group": "OH", "length_ang": 1.767, "bond_order": 0.78, "charge": -0.86, "hydrogen_bonds_accepted": 1, "angle_from_the_leaving_atom": 83}, {"atoms": "Ge2–F6", "group": "F", "length_ang": 1.779, "bond_order": 0.59, "charge": -0.6, "hydrogen_bonds_accepted": 0, "angle_from_the_leaving_atom": 169}]}, {"point": "the products' complex", "molecules": "GeH₄O₄F⁻ + NH₄⁺ + F⁻ + 2 H₂O", "free_energy_at_25_C_kJ_per_mol": {"ωB97M-V": -9.5, "PBE0-D3(BJ)": -8.1, "r²SCAN-D4": -26.8, "LC-ωPBE-D3(BJ)": -3.2, "ωB97M-V in C-PCM": -15.3}, "energy_without_thermal_terms_by_ωB97M-V_kJ_per_mol": -105.3, "centre": "Ge2", "centre's_charge": 1.74, "centre's_neighbours": [{"atoms": "Ge2–N5", "group": "NH₄, which leaves", "length_ang": 4.158, "bond_order": 0, "charge": -0.64, "hydrogen_bonds_accepted": 0}, {"atoms": "Ge2–O1", "group": "OH", "length_ang": 1.814, "bond_order": 0.71, "charge": -0.9, "hydrogen_bonds_accepted": 0}, {"atoms": "Ge2–O3", "group": "OH", "length_ang": 1.817, "bond_order": 0.7, "charge": -0.88, "hydrogen_bonds_accepted": 1}, {"atoms": "Ge2–O4", "group": "OH", "length_ang": 1.849, "bond_order": 0.65, "charge": -0.97, "hydrogen_bonds_accepted": 0}, {"atoms": "Ge2–F6", "group": "F", "length_ang": 1.909, "bond_order": 0.44, "charge": -0.68, "hydrogen_bonds_accepted": 0}, {"atoms": "Ge2–O10", "group": "OH", "length_ang": 1.828, "bond_order": 0.66, "charge": -0.86, "hydrogen_bonds_accepted": 1}]}], "barrier": {"at_25_C_kJ_per_mol": {"ωB97M-V": 36.9, "PBE0-D3(BJ)": 32.5, "r²SCAN-D4": 36.4, "LC-ωPBE-D3(BJ)": 40.6, "ωB97M-V in C-PCM": 39.1}, "range_over_the_methods_kJ_per_mol": 8.1, "that_range_as_percent_of_ωB97M-V's_barrier": 22, "by_ωB97M-V_it_runs": "from the separate reactants to saddle 1", "its_parts_by_ωB97M-V_kJ_per_mol": {"energy_in_a_vacuum": 17.3, "the_continuum": -73.8, "zero_point_energy": 26.2, "thermal_enthalpy": -10.9, "minus_T_times_entropy": 78.0}, "the_same_rise_by_the_structures'_B3LYP-D4_kJ_per_mol": 27.4}, "rates": [{"celsius": 25, "barrier_by_ωB97M-V_kJ_per_mol": 36.9, "log10_of_the_rate_per_second_with_1_mol_per_L_of_etchant": {"ωB97M-V": 6.3, "PBE0-D3(BJ)": 7.1, "r²SCAN-D4": 6.4, "LC-ωPBE-D3(BJ)": 5.7, "ωB97M-V in C-PCM": 5.9}, "log10_of_the_dilute_rate_constant_from_the_separate_reactants_by_ωB97M-V_L_per_mol_s": 6.3}, {"celsius": 80, "barrier_by_ωB97M-V_kJ_per_mol": 50.7, "log10_of_the_rate_per_second_with_1_mol_per_L_of_etchant": {"ωB97M-V": 5.4, "PBE0-D3(BJ)": 6.0, "r²SCAN-D4": 7.6, "LC-ωPBE-D3(BJ)": 4.8, "ωB97M-V in C-PCM": 5.0}}], "another_path": {"mechanism": "associative: the centre takes a new group, and the bond breaks afterwards", "points": ["the reactants' complex", "saddle 1", "intermediate 1", {"point": "saddle 3", "what": "Between the two ends of its descents, Ge2–F7 forms.", "unstable_mode_per_cm": "130i", "that_mode_mostly_changes": ["Ge2–F7"], "free_energy_at_25_C_kJ_per_mol": {"ωB97M-V": 8.9, "PBE0-D3(BJ)": 17.8, "r²SCAN-D4": -3.8, "LC-ωPBE-D3(BJ)": 20.9, "ωB97M-V in C-PCM": 8.2}, "energy_without_thermal_terms_by_ωB97M-V_kJ_per_mol": -79.9, "centre": "Ge2", "centre's_charge": 1.72, "centre's_neighbours": [{"atoms": "Ge2–N5", "group": "NH₃, which leaves", "length_ang": 2.055, "bond_order": 0.45, "charge": -0.75, "hydrogen_bonds_accepted": 0}, {"atoms": "Ge2–O1", "group": "OH", "length_ang": 1.822, "bond_order": 0.68, "charge": -0.92, "hydrogen_bonds_accepted": 0, "angle_from_the_leaving_atom": 89}, {"atoms": "Ge2–O3", "group": "OH", "length_ang": 1.826, "bond_order": 0.69, "charge": -0.92, "hydrogen_bonds_accepted": 0, "angle_from_the_leaving_atom": 89}, {"atoms": "Ge2–O4", "group": "OH", "length_ang": 1.812, "bond_order": 0.72, "charge": -0.91, "hydrogen_bonds_accepted": 0, "angle_from_the_leaving_atom": 85}, {"atoms": "Ge2–F6", "group": "F", "length_ang": 1.86, "bond_order": 0.49, "charge": -0.65, "hydrogen_bonds_accepted": 0, "angle_from_the_leaving_atom": 175}, {"atoms": "Ge2–F7", "group": "F", "length_ang": 2.488, "bond_order": 0.14, "charge": -0.67, "hydrogen_bonds_accepted": 2, "angle_from_the_leaving_atom": 89}]}, {"point": "intermediate 2", "what": "an adduct", "molecules": "GeH₆NO₃F₂⁻ + 3 H₂O", "free_energy_at_25_C_kJ_per_mol": {"ωB97M-V": -23.7, "PBE0-D3(BJ)": -14.0, "r²SCAN-D4": -36.0, "LC-ωPBE-D3(BJ)": -11.6, "ωB97M-V in C-PCM": -29.1}, "energy_without_thermal_terms_by_ωB97M-V_kJ_per_mol": -114.4, "centre": "Ge2", "centre's_charge": 1.73, "centre's_neighbours": [{"atoms": "Ge2–N5", "group": "NH₃, which leaves", "length_ang": 2.054, "bond_order": 0.46, "charge": -0.74, "hydrogen_bonds_accepted": 0}, {"atoms": "Ge2–O1", "group": "OH", "length_ang": 1.861, "bond_order": 0.63, "charge": -0.93, "hydrogen_bonds_accepted": 0, "angle_from_the_leaving_atom": 176}, {"atoms": "Ge2–O3", "group": "OH", "length_ang": 1.879, "bond_order": 0.57, "charge": -0.88, "hydrogen_bonds_accepted": 1, "angle_from_the_leaving_atom": 87}, {"atoms": "Ge2–O4", "group": "OH", "length_ang": 1.877, "bond_order": 0.57, "charge": -0.88, "hydrogen_bonds_accepted": 1, "angle_from_the_leaving_atom": 91}, {"atoms": "Ge2–F6", "group": "F", "length_ang": 1.879, "bond_order": 0.47, "charge": -0.67, "hydrogen_bonds_accepted": 0, "angle_from_the_leaving_atom": 85}, {"atoms": "Ge2–F7", "group": "F", "length_ang": 1.878, "bond_order": 0.47, "charge": -0.66, "hydrogen_bonds_accepted": 0, "angle_from_the_leaving_atom": 86}]}, {"point": "saddle 4", "what": "Between the two ends of its descents, Ge2–N5 breaks.", "unstable_mode_per_cm": "110i", "that_mode_mostly_changes": ["Ge2–N5"], "free_energy_at_25_C_kJ_per_mol": {"ωB97M-V": 3.4, "PBE0-D3(BJ)": 18.0, "r²SCAN-D4": -5.5, "LC-ωPBE-D3(BJ)": 21.0, "ωB97M-V in C-PCM": -3.1}, "energy_without_thermal_terms_by_ωB97M-V_kJ_per_mol": -80.5, "centre": "Ge2", "centre's_charge": 1.77, "centre's_neighbours": [{"atoms": "Ge2–N5", "group": "NH₃, which leaves", "length_ang": 2.947, "bond_order": 0.1, "charge": -0.84, "hydrogen_bonds_accepted": 0}, {"atoms": "Ge2–O1", "group": "OH", "length_ang": 1.817, "bond_order": 0.69, "charge": -0.85, "hydrogen_bonds_accepted": 1, "angle_from_the_leaving_atom": 73}, {"atoms": "Ge2–O3", "group": "OH", "length_ang": 1.812, "bond_order": 0.7, "charge": -0.91, "hydrogen_bonds_accepted": 0, "angle_from_the_leaving_atom": 173}, {"atoms": "Ge2–O4", "group": "OH", "length_ang": 1.82, "bond_order": 0.68, "charge": -0.84, "hydrogen_bonds_accepted": 1, "angle_from_the_leaving_atom": 73}, {"atoms": "Ge2–F6", "group": "F", "length_ang": 1.859, "bond_order": 0.49, "charge": -0.65, "hydrogen_bonds_accepted": 0, "angle_from_the_leaving_atom": 79}, {"atoms": "Ge2–F7", "group": "F", "length_ang": 1.858, "bond_order": 0.47, "charge": -0.62, "hydrogen_bonds_accepted": 1, "angle_from_the_leaving_atom": 97}]}, "the products' complex"], "barrier_at_25_C_kJ_per_mol": {"ωB97M-V": 36.9, "PBE0-D3(BJ)": 32.5, "r²SCAN-D4": 30.5, "LC-ωPBE-D3(BJ)": 40.6, "ωB97M-V in C-PCM": 39.1}}, "other_minima": [{"point": "intermediate 3", "what": "an adduct", "molecules": "GeH₇NO₄ + HF₂⁻ + 2 H₂O", "free_energy_at_25_C_kJ_per_mol": {"ωB97M-V": 4.1, "PBE0-D3(BJ)": 3.7, "r²SCAN-D4": -11.3, "LC-ωPBE-D3(BJ)": 10.1, "ωB97M-V in C-PCM": 0.0}, "energy_without_thermal_terms_by_ωB97M-V_kJ_per_mol": -84.7, "centre": "Ge2", "centre's_charge": 1.7, "centre's_neighbours": [{"atoms": "Ge2–N5", "group": "NH₃, which leaves", "length_ang": 2.085, "bond_order": 0.44, "charge": -0.75, "hydrogen_bonds_accepted": 0}, {"atoms": "Ge2–O1", "group": "OH", "length_ang": 1.813, "bond_order": 0.72, "charge": -0.89, "hydrogen_bonds_accepted": 0, "angle_from_the_leaving_atom": 85}, {"atoms": "Ge2–O3", "group": "OH", "length_ang": 1.826, "bond_order": 0.67, "charge": -0.87, "hydrogen_bonds_accepted": 1, "angle_from_the_leaving_atom": 85}, {"atoms": "Ge2–O4", "group": "OH", "length_ang": 1.873, "bond_order": 0.61, "charge": -0.88, "hydrogen_bonds_accepted": 1, "angle_from_the_leaving_atom": 179}, {"atoms": "Ge2–O8", "group": "OH", "length_ang": 1.796, "bond_order": 0.74, "charge": -0.91, "hydrogen_bonds_accepted": 0, "angle_from_the_leaving_atom": 90}]}], "ways_into_side_wells": [{"from": "the reactants' complex", "to": "an adduct", "point": "saddle 5", "what": "Between the two ends of its descents, Ge2–O10 forms.", "unstable_mode_per_cm": "98i", "that_mode_mostly_changes": ["Ge2–O10"], "free_energy_at_25_C_kJ_per_mol": {"ωB97M-V": 40.8, "PBE0-D3(BJ)": 34.9, "r²SCAN-D4": 19.4, "LC-ωPBE-D3(BJ)": 43.4, "ωB97M-V in C-PCM": 38.4}, "energy_without_thermal_terms_by_ωB97M-V_kJ_per_mol": -53.1, "centre": "Ge2", "centre's_charge": 1.73, "centre's_neighbours": [{"atoms": "Ge2–N5", "group": "NH₃, which leaves", "length_ang": 1.959, "bond_order": 0.56, "charge": -0.74, "hydrogen_bonds_accepted": 0}, {"atoms": "Ge2–O1", "group": "OH", "length_ang": 1.753, "bond_order": 0.85, "charge": -0.9, "hydrogen_bonds_accepted": 0, "angle_from_the_leaving_atom": 99}, {"atoms": "Ge2–O3", "group": "OH", "length_ang": 1.764, "bond_order": 0.81, "charge": -0.89, "hydrogen_bonds_accepted": 0, "angle_from_the_leaving_atom": 96}, {"atoms": "Ge2–O4", "group": "OH", "length_ang": 1.753, "bond_order": 0.85, "charge": -0.9, "hydrogen_bonds_accepted": 0, "angle_from_the_leaving_atom": 98}, {"atoms": "Ge2–O10", "group": "OH₂", "length_ang": 2.953, "bond_order": 0.08, "charge": -0.79, "hydrogen_bonds_accepted": 1, "angle_from_the_leaving_atom": 179}]}, {"from": "an adduct", "to": "intermediate 3", "point": "saddle 6", "what": "Between the two ends of its descents, H18 moves from O1 to F6.", "unstable_mode_per_cm": "147i", "that_mode_mostly_changes": ["F6–H18", "O1–H18"], "free_energy_at_25_C_kJ_per_mol": {"ωB97M-V": 15.9, "PBE0-D3(BJ)": 12.3, "r²SCAN-D4": -5.6, "LC-ωPBE-D3(BJ)": 18.6, "ωB97M-V in C-PCM": 7.7}, "energy_without_thermal_terms_by_ωB97M-V_kJ_per_mol": -72.3, "centre": "Ge2", "centre's_charge": 1.7, "centre's_neighbours": [{"atoms": "Ge2–N5", "group": "NH₃, which leaves", "length_ang": 2.051, "bond_order": 0.46, "charge": -0.74, "hydrogen_bonds_accepted": 0}, {"atoms": "Ge2–O1", "group": "OH₂", "length_ang": 1.968, "bond_order": 0.48, "charge": -0.76, "hydrogen_bonds_accepted": 1, "angle_from_the_leaving_atom": 178}, {"atoms": "Ge2–O3", "group": "OH", "length_ang": 1.793, "bond_order": 0.76, "charge": -0.91, "hydrogen_bonds_accepted": 0, "angle_from_the_leaving_atom": 88}, {"atoms": "Ge2–O4", "group": "OH", "length_ang": 1.797, "bond_order": 0.74, "charge": -0.9, "hydrogen_bonds_accepted": 0, "angle_from_the_leaving_atom": 87}, {"atoms": "Ge2–O8", "group": "OH", "length_ang": 1.8, "bond_order": 0.74, "charge": -0.9, "hydrogen_bonds_accepted": 0, "angle_from_the_leaving_atom": 87}], "other_changing_bonds": [{"atoms": "O1–H18", "length_ang": 1.177, "bond_order": 0.46}, {"atoms": "F6–H18", "length_ang": 1.171, "bond_order": 0.38}]}, {"from": "intermediate 1", "to": "an adduct", "point": "saddle 7", "what": "Between the two ends of its descents, Ge2–O8 forms.", "unstable_mode_per_cm": "83i", "that_mode_mostly_changes": ["Ge2–O8"], "free_energy_at_25_C_kJ_per_mol": {"ωB97M-V": 24.5, "PBE0-D3(BJ)": 32.3, "r²SCAN-D4": 13.3, "LC-ωPBE-D3(BJ)": 33.1, "ωB97M-V in C-PCM": 23.5}, "energy_without_thermal_terms_by_ωB97M-V_kJ_per_mol": -61.4, "centre": "Ge2", "centre's_charge": 1.72, "centre's_neighbours": [{"atoms": "Ge2–N5", "group": "NH₃, which leaves", "length_ang": 2.009, "bond_order": 0.5, "charge": -0.76, "hydrogen_bonds_accepted": 0}, {"atoms": "Ge2–O1", "group": "OH", "length_ang": 1.833, "bond_order": 0.67, "charge": -0.85, "hydrogen_bonds_accepted": 1, "angle_from_the_leaving_atom": 86}, {"atoms": "Ge2–O3", "group": "OH", "length_ang": 1.817, "bond_order": 0.71, "charge": -0.89, "hydrogen_bonds_accepted": 0, "angle_from_the_leaving_atom": 88}, {"atoms": "Ge2–O4", "group": "OH", "length_ang": 1.815, "bond_order": 0.69, "charge": -0.91, "hydrogen_bonds_accepted": 0, "angle_from_the_leaving_atom": 97}, {"atoms": "Ge2–F7", "group": "F", "length_ang": 1.871, "bond_order": 0.48, "charge": -0.62, "hydrogen_bonds_accepted": 1, "angle_from_the_leaving_atom": 166}, {"atoms": "Ge2–O8", "group": "OH₂", "length_ang": 2.68, "bond_order": 0.12, "charge": -0.77, "hydrogen_bonds_accepted": 1, "angle_from_the_leaving_atom": 83}]}], "net_reaction": {"about": "That bond's reaction with the neutral reagent, between separate molecules in the continuum with no explicit water, each at 1 mol/L but for water, which is pure. Against eight measured equilibria, ωB97M-V's net reactions are 28 kJ/mol (109%) too favourable for the four in which HF replaces a borate's OH, and 6 (47%) off on average for the rest. Against the NBS tables (Wagman et al., J. Phys. Chem. Ref. Data 11, Suppl. 2, 1982), ωB97M-V in SMD hydrates a lone HF 14 kJ/mol (43%) too weakly, and a water 4 kJ/mol (16%) too strongly, which by itself makes the side with HF too high.", "smiles": "F + [NH2][Ge]([OH])([OH])[OH] >> N + [OH][Ge]([OH])([OH])[F]", "free_energy_at_25_C_kJ_per_mol": {"ωB97M-V": -44.2, "PBE0-D3(BJ)": -41.6, "r²SCAN-D4": -49.9, "LC-ωPBE-D3(BJ)": -41.8, "CCSD(T)": -39.9, "ωB97M-V in C-PCM": -45.4}, "energy_without_thermal_terms_by_ωB97M-V_kJ_per_mol": -41.5}, "other_saddles_or_held_points": {"about": "These are the structures' own B3LYP-D4 energies, with no thermal terms, above the reactants' complex. None is on the paths above.", "list": [{"between": ["intermediate 1", "an adduct"], "is_a_saddle": true, "energy_kJ_per_mol": 35.8, "changing_bonds_ang": ["O–H 1.25", "F–H 1.10", "O–H 1.17", "O–H 1.25"]}, {"between": ["intermediate 3", "an adduct"], "is_a_saddle": true, "energy_kJ_per_mol": 37.3, "changing_bonds_ang": ["Ge–F 2.54", "F–H 1.25", "F–H 1.05"]}, {"between": ["the reactants' complex", "an adduct"], "is_a_saddle": true, "energy_kJ_per_mol": 45.8, "changing_bonds_ang": ["Ge–F 2.39", "F–H 1.09", "F–H 1.20"]}]}, "starts_in_the_search": 9403, "series": ["M(OH)₃–NH₂, in which what changes is the element M", "Ge(OH)₃–NH₂ with each etchant"], "structures_ang": {"the separate cluster": ["N 1.424 -0.916 0.317", "Ge -0.066 0.058 -0.017", "O 0.230 1.814 -0.179", "O -1.159 -0.282 1.355", "O -0.819 -0.383 -1.578", "H 1.826 -0.744 1.240", "H 2.152 -0.806 -0.391", "H -0.555 2.298 -0.485", "H -1.952 0.279 1.347", "H -1.082 -1.317 -1.610"], "the reactants' complex": ["O -0.210 -1.743 -0.971", "Ge -1.011 -1.363 0.541", "O -0.124 -1.744 2.013", "O -2.552 -2.216 0.692", "N -1.359 0.529 0.555", "F 0.761 1.841 1.345", "F 2.140 -0.882 -1.012", "O 2.145 -0.380 1.603", "O 1.459 1.668 -1.215", "O -1.112 1.562 -2.111", "H 0.755 -1.399 -1.006", "H 0.774 -1.296 1.970", "H -3.074 -2.204 -0.127", "H -2.191 0.755 1.113", "H -0.519 1.071 0.948", "H -1.499 0.876 -0.419", "H 2.248 -0.608 0.643", "H 1.691 0.505 1.578", "H 1.238 1.834 -0.264", "H 1.763 0.724 -1.214", "H -1.179 0.863 -2.778", "H -0.144 1.608 -1.884"], "saddle 1": ["O -0.497 0.703 -1.599", "Ge -1.317 -0.444 -0.550", "O -0.409 -1.822 0.029", "O -2.563 0.210 0.525", "N -2.547 -1.295 -1.822", "F 2.081 -1.548 0.151", "F -0.367 0.979 1.559", "O 2.108 0.741 -1.097", "O 1.555 -0.548 2.579", "O 1.489 2.616 0.840", "H 0.500 0.721 -1.449", "H 0.606 -1.697 0.056", "H -2.020 0.681 1.206", "H -3.175 -0.607 -2.256", "H -2.034 -1.766 -2.577", "H -3.135 -2.000 -1.360", "H 2.172 -0.130 -0.614", "H 2.057 1.425 -0.390", "H 1.852 -0.964 1.736", "H 0.806 0.023 2.280", "H 0.749 2.019 1.157", "H 2.088 2.700 1.596"], "intermediate 1": ["O 1.500 0.242 0.424", "Ge -0.056 0.910 1.030", "O -0.079 2.452 1.960", "O -1.541 -0.069 0.888", "N 0.336 -0.013 2.813", "F -0.379 1.849 -0.568", "F -0.041 -1.647 -2.546", "O 1.015 -2.519 -0.290", "O -2.249 -0.672 -1.674", "O 1.308 0.573 -2.363", "H 1.596 0.395 -0.545", "H -0.251 3.197 1.362", "H -1.822 -0.193 -0.057", "H 0.427 -1.026 2.690", "H 1.208 0.325 3.233", "H -0.413 0.146 3.494", "H 0.603 -2.251 -1.153", "H 1.251 -1.661 0.112", "H -1.399 -1.051 -2.052", "H -2.450 0.100 -2.223", "H 0.627 1.196 -2.049", "H 0.810 -0.284 -2.486"], "saddle 2": ["O -2.362 1.531 -1.842", "Ge -1.560 0.318 -0.829", "O -0.516 -0.792 -1.694", "O -1.030 0.844 0.773", "N 0.451 2.236 -1.721", "F -3.000 -0.638 -0.409", "F 1.603 -1.404 -0.451", "O -1.211 -1.337 2.628", "O 1.640 0.781 0.905", "O 0.626 -3.008 1.344", "H -1.641 2.136 -2.106", "H 0.332 -1.035 -1.191", "H -0.032 0.890 0.853", "H 1.094 1.938 -0.983", "H 0.877 1.964 -2.609", "H 0.445 3.259 -1.700", "H -1.224 -0.557 2.037", "H -0.560 -1.942 2.204", "H 1.716 -0.089 0.412", "H 1.956 0.602 1.803", "H 1.354 -3.281 1.921", "H 1.044 -2.416 0.657"], "the products' complex": ["O -3.329 -0.067 -1.390", "Ge -1.679 -0.266 -0.663", "O -1.413 -0.145 1.131", "O -1.251 1.493 -1.039", "N 1.940 0.805 1.081", "F -2.127 -2.095 -0.348", "F -0.258 2.205 1.371", "O 0.678 -1.658 2.000", "O 2.122 0.252 -1.717", "O -0.334 -0.888 -1.732", "H -3.785 -0.922 -1.372", "H -1.041 0.754 1.342", "H -0.840 1.906 -0.247", "H 2.108 0.687 0.059", "H 1.700 -0.122 1.481", "H 2.778 1.179 1.534", "H 0.807 -2.389 1.378", "H -0.142 -1.197 1.683", "H 2.076 1.030 -2.292", "H 1.218 -0.157 -1.767", "H -0.333 -1.858 -1.721", "H 1.105 1.451 1.228"], "saddle 3": ["O -1.165 -2.238 1.776", "Ge -0.281 -0.895 0.919", "O 1.041 -0.520 2.122", "O -1.247 -0.512 -0.566", "N -1.495 0.471 1.859", "F 0.836 -2.022 -0.051", "F 1.077 0.991 0.031", "O -0.067 -1.074 -3.079", "O -0.375 3.007 0.723", "O 2.002 0.534 -2.319", "H -0.799 -3.098 1.520", "H 1.569 0.173 1.688", "H -0.801 -0.806 -1.390", "H -2.478 0.319 1.619", "H -1.248 1.433 1.575", "H -0.896 3.290 -0.043", "H 0.243 -1.987 -3.165", "H 0.746 -0.545 -2.874", "H 0.222 2.284 0.378", "H -1.406 0.410 2.877", "H 1.677 0.715 -1.388", "H 2.844 0.069 -2.210"], "intermediate 2": ["O -3.137 0.094 -0.553", "Ge -1.385 -0.518 -0.678", "O -0.896 0.025 1.053", "O -0.767 1.099 -1.405", "N 0.491 -1.343 -0.824", "F -1.632 -1.167 -2.424", "F -1.920 -2.211 -0.066", "O 1.209 -0.650 2.541", "O 2.768 0.313 0.431", "O 1.326 2.482 -0.518", "H -3.703 -0.641 -0.276", "H 0.382 -0.411 2.035", "H -0.829 1.066 -2.371", "H 0.694 -1.571 -1.799", "H 1.246 -0.730 -0.479", "H 0.536 -2.216 -0.292", "H 2.310 0.022 1.252", "H 1.190 -0.095 3.335", "H 2.292 1.132 0.155", "H -1.691 0.266 1.549", "H 0.524 1.982 -0.843", "H 0.992 3.072 0.174"], "saddle 4": ["O -1.696 0.834 -1.094", "Ge -0.575 1.546 0.146", "O -1.450 2.908 0.962", "O 1.018 1.324 0.999", "N 0.976 -0.427 -1.397", "F 0.218 2.647 -1.125", "F -1.299 0.347 1.367", "O -1.951 -1.970 -1.096", "O 2.046 -1.144 1.666", "O -0.523 -2.253 1.390", "H -1.380 1.081 -1.977", "H -1.261 3.742 0.505", "H 1.711 1.746 0.468", "H 0.853 -1.310 -0.900", "H 0.681 -0.588 -2.362", "H 1.979 -0.236 -1.420", "H -1.407 -2.222 -0.322", "H -1.873 -0.990 -1.116", "H 1.690 -0.258 1.407", "H 2.703 -1.354 0.986", "H 0.442 -2.069 1.433", "H -0.901 -1.353 1.480"], "intermediate 3": ["O -0.819 2.169 1.986", "Ge -0.193 0.814 0.958", "O 0.987 1.229 -0.372", "O 1.116 0.240 2.169", "N -1.646 1.424 -0.407", "F -0.809 -2.277 -2.579", "F -2.339 -1.221 -1.244", "O -0.943 -0.817 1.034", "O 1.551 -1.169 -1.776", "O 2.464 -1.835 0.844", "H -1.556 -1.777 -1.949", "H 1.893 1.202 -0.022", "H 1.723 0.956 2.410", "H -2.510 1.682 0.077", "H -1.340 2.238 -0.947", "H -1.883 0.663 -1.060", "H -1.516 -1.008 0.257", "H -0.347 2.193 2.833", "H 1.277 -0.298 -1.417", "H 0.716 -1.593 -2.071", "H 2.024 -1.114 1.352", "H 2.150 -1.700 -0.076"], "saddle 5": ["O -0.378 1.816 0.283", "Ge -1.177 0.307 -0.113", "O -1.408 -0.063 -1.822", "O -1.097 -1.043 1.003", "N -3.025 0.858 0.238", "F 2.094 1.730 0.679", "F 1.164 -2.011 1.482", "O 0.849 -0.810 -3.108", "O 2.098 0.119 2.827", "O 1.622 -0.500 -0.593", "H 0.630 1.778 0.447", "H -0.598 -0.359 -2.318", "H -0.176 -1.436 1.196", "H -3.149 1.145 1.216", "H -3.687 0.093 0.055", "H -3.300 1.651 -0.354", "H 0.857 -1.747 -3.358", "H 1.285 -0.771 -2.215", "H 1.767 -0.706 2.399", "H 2.131 0.765 2.081", "H 1.936 0.341 -0.172", "H 1.560 -1.157 0.148"], "saddle 6": ["O -0.394 0.999 0.353", "Ge 0.923 -0.046 -0.669", "O 1.663 -0.730 0.814", "O -0.327 -0.996 -1.542", "N 2.324 -1.087 -1.747", "F -0.094 3.260 -0.181", "F 0.086 0.224 2.696", "O 1.580 1.435 -1.453", "O -2.047 -1.349 2.605", "O -2.722 -0.358 -0.043", "H -0.269 0.807 1.342", "H 1.163 -0.441 1.623", "H -1.224 -0.852 -1.179", "H 2.261 -2.094 -1.570", "H 2.206 -0.945 -2.755", "H 3.275 -0.792 -1.506", "H 1.118 2.239 -1.134", "H -0.293 2.153 0.141", "H -1.242 -0.775 2.684", "H -2.424 -1.097 1.740", "H -2.049 0.341 0.132", "H -3.514 0.106 -0.353"], "saddle 7": ["O 1.148 0.291 -0.375", "Ge -0.546 -0.362 -0.622", "O -2.318 -0.524 -0.251", "O -0.349 -1.623 -1.913", "N -0.174 -1.553 0.952", "F 0.055 0.033 3.097", "F -0.915 1.079 -1.757", "O -0.882 1.485 1.291", "O 3.111 -1.622 -0.595", "O -0.117 3.460 -0.485", "H 1.284 1.100 -0.892", "H -2.821 0.118 -0.773", "H 0.583 -1.711 -2.167", "H 0.703 -2.062 0.802", "H -0.077 -1.002 1.848", "H -0.917 -2.246 1.073", "H 2.812 -2.200 -1.313", "H -0.507 0.970 2.086", "H -1.836 1.538 1.447", "H -0.350 2.848 -1.207", "H -0.306 2.898 0.299", "H 2.420 -0.919 -0.543"]}, "run_times": ["search by a learned potential (OrbMol-v2) plus a model of solvation, 3 runs (12 to 22 atoms): 138 to 1,228 s each on 16 vCPUs (AMD EPYC, Intel Xeon).", "convergence of saddles, with the descents to their ends, by B3LYP-D4 in C-PCM water, in PySCF, 10 runs (22 atoms): 153 to 783 s each on 8 vCPUs (AMD EPYC, Intel Xeon).", "relaxation of the lowest candidates by B3LYP-D4 in C-PCM water, in PySCF, 6 runs (22 atoms): 208 to 445 s each on 8 vCPUs (AMD EPYC, Intel Xeon).", "vibrations by B3LYP-D4 in C-PCM water, in PySCF, 12 runs (22 atoms): 388 to 748 s each on 16 vCPUs (AMD EPYC, Intel Xeon).", "def2-TZVPD single points in PySCF, in four functionals in SMD water, and in ωB97M-V also in C-PCM and a vacuum, 20 runs (2 to 22 atoms): 11 to 924 s each on 4 vCPUs (AMD EPYC, Intel Xeon).", "search by a learned potential (OrbMol-v2) plus a model of solvation, 4 runs (2 to 10 atoms): 11 to 231 s each on 4 vCPUs (AMD EPYC).", "relaxation of the lowest candidates by B3LYP-D4 in C-PCM water, in PySCF, 8 runs (2 to 12 atoms): 12 to 130 s each on 4 vCPUs (AMD EPYC, Intel Xeon).", "vibrations by B3LYP-D4 in C-PCM water, in PySCF, 7 runs (2 to 12 atoms): 7 to 189 s each on 4 vCPUs (AMD EPYC, Intel Xeon)."]}